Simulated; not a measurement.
{"property": "capture of carriers at a defect's level", "host": "Hf₀.₅Zr₀.₅O₂ in hafnia's polar orthorhombic form, with Hf and Zr in alternate (001) planes", "formula": "HfZrO4", "space_group": "Pc", "defect": "C on a site of O next to Ga on a site of Hf", "symbol": "C_O–Ga_Hf", "level": "(0/-1)", "lies_on": "site 2 of O's 4 kinds (2 Hf and 1 Zr at a mean 2.11 Å in the crystal)", "method": "Every value is calculated by DFT, and not measured, in our plane-wave PAW DFT code. Each is under its method's name: the screened hybrid HSE06; DD-r²SCAN, which is r²SCAN with a share of 1/ε∞ = 0.205 of unscreened exact exchange; the middle-range hybrid HISS; or plain r²SCAN, whose gap is too narrow. The cell has 144 sites, on r²SCAN's lattice, with one mean-value k-point and smooth cutoffs centred on 510 eV (HSE06 and HISS) and 540 eV (DD-r²SCAN and r²SCAN). Each charge's start came from a search of many sites, shapes and spins in r²SCAN and HSE06, on an earlier build. HSE06 relaxed those starts. To find two states that a downhill path joins, one charge's structure is then given the other charge and relaxed. Each method relaxed both states at those spins, and followed each along the line through the minima, with closed shells kept unpolarised. Lower electronic states were searched for at both minima's structures, and not at the other points. The points take a looser SCF tolerance than the default, which moved a test's energy by under 0.2 meV. Where the carrier leaves its orbital on the defect, the difference of the two curves is extended as a straight line. Levels have Kumagai and Oba's correction (Phys. Rev. B 89, 195205), and count from that method's own band edges. The ions beyond the cell are added, as a second vibration that a point charge displaces, to the relaxation energies, Huang–Rhys factors, light, barriers and cross-sections. Cross-sections follow Alkauskas, Yan and Van de Walle (Phys. Rev. B 90, 075202), on each method's anharmonic curves. All take HSE06's electron–phonon coupling with the bands within 26 meV of the edge, uncorrected for the cell's charge, and a point charge's Sommerfeld factor at HSE06's harmonic mean mass. That analysis is by our own code. There is no spin–orbit coupling, dispersion term, vibrational entropy or narrowing of the gap by vibrations.", "lab_check": {"result": "This kind missed most of the marks that were set before it was compared with measurements. Only its levels passed. The figures are HSE06's, mostly for Si, Ge and GaN, and no gate oxide or silicon nitride was checked.", "levels": "Passed in HSE06 and DD-r²SCAN, and missed in the other two. 55 of 57 were found, and missed by 0.13 eV on average (10% of the gap), and by up to 0.67. DD-r²SCAN's missed by 0.13, HISS's by 0.18 and r²SCAN's by 0.28. Differences within a host missed by 0.14 eV, which is 90% of their mean size, though those over 0.2 eV had the right sign in 93% of pairs. The only three in oxides (Ga₂O₃ and ZnO) were all about 0.4 eV too shallow (34 to 71% of their depth). HSE06's gaps of GaN and AlN are 8% too narrow, and the other hybrids' 5 to 16% too wide. Oxides' gaps may be further off.", "relaxation_energies": "Missed. 20 were too large by 0.17 eV on average (53% of the measured mean), as an offset and not a factor, and the other hybrids' were larger still. In GaN about 0.07 eV of that comes from how the measured ones are defined. Changes within a host were good to 28%, and those over 0.1 eV had the right sign in 96% of pairs. Ten phonon energies were 37% too low, largely as they leave out the ions beyond the cell.", "light": "Missed. All 16 energies were too low, by 0.45 eV on average (17%; DD-r²SCAN's missed by 12% and HISS's by 11%) and by up to 1.3 in ZnO, though changes over 0.2 eV within a host all had the right sign. Ten widths in GaN were within 11% on average, but their order was unreliable.", "cross_sections": "Missed badly. 30 of 44 got a value. The 16 that release under three times their relaxation energy were off by a median factor of 10, and by up to 10⁵. The other 14 were off by a median factor of about 6,000, and by up to 10¹⁰ or more, nearly all too low, as were all 7 at attractive centres.", "barriers": "Missed. The cross-sections' own had a value for only 11, which missed by 0.02 eV on average, or as much as their size. Of the 16 classical barriers on the curves, 8 were under 0.1 eV, and the rest were 0.12 to 2.3 eV. So a high barrier or a small cross-section here doesn't show that the real capture is slow."}, "known_error": "A random sample, of 69 levels of 25 defects, was repeated in HSE06 in a cell about twice as large, at one k-point. In gaps over 2 eV the levels moved by 0.3% of the gap on average, the relaxation energies by 1.5% of their mean and the barriers by 5% of theirs. In narrower gaps those were 1.3%, 7% and 27%, the last mostly in a few cases. Cross-sections typically moved under twofold, but at worst by over 10⁵ (in Ge). By the later, fuller set of those repeats, about one in nine distances between the minima, and one in seven Huang–Rhys factors, moved by 10% or more. Searching 26 crossings in all coordinates changed their barriers by about 20% of their mean, and lowered 5 by over 0.1 eV. In a small cell, VASP's HSE06 repeated 172 sums of the two relaxation energies to 0.3% of their mean in the wider gaps, and to 0.5% in the narrower. In one more it ended in another electronic state, and was 55% higher. A barrier that rests on an extended curve is rough. Searching 61 defects again, with three times the random moves, found a lower state at 7 of their 183 stable charges (4%).", "definitions": "Q is the mass-weighted distance along the straight line from the higher charge's minimum (x = 0) to the lower's (x = 1). A charge's relaxation energy is its energy at the other's structure above its own minimum. Its phonon energy is from the cell's curvature along Q about that minimum, and its Huang–Rhys factor counts the phonons in its relaxation. A barrier on the curves is the least classical energy at which the two states meet, with the carrier at its band's edge. Tunnelling or a crossing off the line can make a real activation energy far lower, and a repulsive centre's field adds to it. Marcus's is (released − λ)²/4λ, for the mean relaxation energy λ, where the two are within twofold. A capture is inverted if it releases more than the final charge's relaxation energy. Light's energies are vertical ones, between the level and that band's edge. They're given where they lie in the gap and both charges keep the carrier on the defect, and don't show that it glows. A width is at half height, for a Gaussian. It takes one vibration along the line for all those in the cell, and so is narrower than they would give wherever soft and stiff ones both take part. A cross-section is for direct capture by many phonons alone, into one final structure, and is the coefficient over √(3kT/m), with the density-of-states mass. It leaves out capture through excited or hydrogen-like states, other vibrations, Auger capture and light, so a real one can be far larger. The carrier is taken to be in its band, though many oxides trap holes by themselves. A host's atom between the sites, with an empty site beside it, has sometimes just swung aside by about 1 Å, with its bonds whole. A small v is a vacancy.", "notes_with_values_in_HSE06_unless_they_name_another_method": ["In this host HSE06 traps a hole with no defect, about 0.35 eV from its band's edge. So a defect binds one only by as much as its level is deeper than that.", "Some of these results are doubtful; see the notes after them."], "band_gap_eV": {"HSE06": 5.62, "DD-r²SCAN": 6.33, "HISS": 6.49, "r²SCAN": 4.47}, "level_above_valence_band_eV": {"HSE06": 4.13, "DD-r²SCAN": 4.6, "HISS": 4.91, "r²SCAN": 3.32}, "distance_between_the_minima_u½Å": {"HSE06": 3.17, "DD-r²SCAN": 3.1, "HISS": 3.07, "r²SCAN": 3.19}, "longest_move_of_an_atom_Å": {"HSE06": 0.29, "DD-r²SCAN": 0.29, "HISS": 0.27, "r²SCAN": 0.33}, "part_of_each_relaxation_energy_from_ions_beyond_the_cell_eV": 0.29, "states": [{"charge": 0, "net_spin_μB": 1, "structure_in_HSE06": "One C lies between the sites, with 1 O at 1.43 Å, 1 Ga at 1.90 Å and 1 Zr at 2.31 Å. One Ga lies 0.57 Å from a 7-fold site of Hf, with 3 O at 1.83 to 1.97 Å and 1 C at 1.90 Å. A 3-fold site of O is empty, 1.11 Å from the C and 2.28 Å from the Ga. Those two atoms are 1.90 Å apart.", "relaxation_energy_eV": {"HSE06": 1.19, "DD-r²SCAN": 1.23, "HISS": 1.27, "r²SCAN": 1.14}, "phonon_energy_meV": {"HSE06": 29, "DD-r²SCAN": 30, "HISS": 31, "r²SCAN": 28}, "Huang_Rhys_factor": {"HSE06": 35.0, "DD-r²SCAN": 35.0, "HISS": 35.0, "r²SCAN": 34.0}}, {"charge": -1, "net_spin_μB": 0, "structure_in_HSE06": "One C lies 0.83 Å from a 3-fold site of O, with 1 O at 1.57 Å, 1 Ga at 1.87 Å and 1 Zr at 2.15 Å. One Ga lies 0.56 Å from a 7-fold site of Hf, with 3 O at 1.84 to 1.98 Å and 1 C at 1.87 Å. Those two atoms are 1.87 Å apart. Of the host's other atoms, these have drawn together: Zr–O from 3.23 to 2.49 Å.", "relaxation_energy_eV": {"HSE06": 1.05, "DD-r²SCAN": 1.09, "HISS": 1.13, "r²SCAN": 0.98}, "phonon_energy_meV": {"HSE06": 26, "DD-r²SCAN": 27, "HISS": 28, "r²SCAN": 24}, "Huang_Rhys_factor": {"HSE06": 33.0, "DD-r²SCAN": 33.0, "HISS": 34.0, "r²SCAN": 32.0}}], "electron_capture": {"reaction": "C_O–Ga_Hf(0) + e⁻ → C_O–Ga_Hf(-1)", "centre": "neutral", "energy_released_eV": {"HSE06": 1.49, "DD-r²SCAN": 1.73, "HISS": 1.58, "r²SCAN": 1.15}, "barrier_on_the_curves_eV": {"HSE06": 0.06, "HISS": 0.06, "r²SCAN": 0.01}, "Marcus's_barrier_eV": {"HSE06": 0.03, "DD-r²SCAN": 0.07, "HISS": 0.03, "r²SCAN": 0.0}, "emitted_light_eV": {"HSE06": 0.44, "DD-r²SCAN": 0.64, "HISS": 0.45, "r²SCAN": 0.17}, "its_width_at_0_K_eV": {"DD-r²SCAN": 0.48}, "absorbed_light_that_frees_the_carrier_eV": {"HSE06": 2.68, "DD-r²SCAN": 2.95, "HISS": 2.85, "r²SCAN": 2.29}, "direct_multiphonon_cross_section_at_300_K_cm²": {"HSE06": 2.5e-16, "DD-r²SCAN": 5.4e-17, "HISS": 2.4e-16, "r²SCAN": 9e-16}, "its_range_among_the_hybrids_in_decades": 0.7, "in_HSE06": {"coupling_eV_per_u½Å": 0.0059, "coupling_taken_at": "C_O–Ga_Hf(-1)", "Sommerfeld_factor_at_300_K": 1.0, "coefficient_at_300_K_cm³_per_s": 2.2e-09, "cross_section_cm²": {"150 K": 2.5e-16, "450 K": 2.7e-16}, "its_activation_energy_near_300_K_eV": 0.0}}, "hole_capture": {"reaction": "C_O–Ga_Hf(-1) + h⁺ → C_O–Ga_Hf(0)", "centre": "attractive", "energy_released_eV": {"HSE06": 4.13, "DD-r²SCAN": 4.6, "HISS": 4.91, "r²SCAN": 3.32}, "barrier_on_the_curves_eV": {"DD-r²SCAN": "over 2.5", "HISS": "over 2.5"}, "Marcus's_barrier_eV": {"HSE06": 2.02, "DD-r²SCAN": "over 2.5", "HISS": "over 2.5", "r²SCAN": 1.21}, "emitted_light_eV": {"HSE06": 2.94, "DD-r²SCAN": 3.38, "HISS": 3.64, "r²SCAN": 2.18}, "its_width_at_0_K_eV": {"HSE06": 0.52, "DD-r²SCAN": 0.53, "HISS": 0.54, "r²SCAN": 0.5}, "absorbed_light_that_frees_the_carrier_eV": {"HSE06": 5.18, "DD-r²SCAN": 5.69, "HISS": 6.04, "r²SCAN": 4.29}, "doubts_on_the_cross_section": "In HSE06 the capture releases over three times its relaxation energy, where one vibration gives far too little, and other routes usually take over. An attractive centre often captures much faster through its hydrogen-like states.", "direct_multiphonon_cross_section_at_300_K_cm²": {"HSE06": "under 1e-24", "DD-r²SCAN": "under 1e-24", "HISS": "under 1e-24", "r²SCAN": "under 1e-24"}, "in_HSE06": {"coupling_eV_per_u½Å": 0.0061, "coupling_taken_at": "C_O–Ga_Hf(0)", "Sommerfeld_factor_at_300_K": 9.0}}, "agreement_between_methods": {"the_level_lies": {"in the gap's upper half": "HSE06, DD-r²SCAN, HISS and r²SCAN"}, "the_lower_barrier_on_the_curves_is": {"the electron's": "HSE06, DD-r²SCAN, HISS and r²SCAN"}, "the_electron's_capture_is": {"inverted": "HSE06, DD-r²SCAN, HISS and r²SCAN"}, "the_hole's_capture_is": {"inverted": "HSE06, DD-r²SCAN, HISS and r²SCAN"}, "range_of_λ_among_the_hybrids_as_percent_of_its_mean": 7}, "atoms_in_HSE06": {"orbital_that_takes_the_carrier": "By Löwdin's projections at x = 0.5 and one k-point, which can make like atoms differ, it has 58% on C1 (mostly p) and 8% on Zr1 (mostly d), and 2% on the half of the atoms that is furthest from the defect.", "bonds_and_near_distances_that_change_most_Å_from_0_to_-1": ["Zr1–O1 2.825 → 2.492", "Zr1–C1 2.310 → 2.145", "O1–C1 1.430 → 1.566", "Zr1–O12 2.201 → 2.325", "O11–Zr1 2.174 → 2.277", "Hf2–O7 3.087 → 3.006"], "columns": "atom | place at x = 0, in Å from the defect's middle | move to x = 1, in Å | moments at x = 0 and 1, in μB | Bader charges likewise", "nearest_atoms": ["C1 | 0.42 0.30 -0.48 | -0.27 0.09 0.07 | 0.61 0.00 | -0.40 -0.93", "Ga1 | 0.19 -1.01 0.88 | -0.01 0.03 -0.01 | 0.05 0.00 | 1.75 1.74", "O1 | 1.84 0.28 -0.62 | -0.15 0.13 -0.09 | 0.09 0.00 | -1.28 -1.23", "O2 | -1.15 -2.02 1.62 | -0.01 0.01 -0.01 | 0.00 0.00 | -1.36 -1.37", "O3 | 0.80 -0.02 2.44 | -0.01 -0.04 0.06 | 0.01 0.00 | -1.36 -1.36", "O4 | 1.51 -2.29 1.58 | 0.00 0.01 -0.01 | 0.00 0.00 | -1.38 -1.38", "Zr1 | 0.06 1.70 -2.29 | 0.01 -0.08 0.12 | 0.03 0.00 | 2.65 2.58", "Hf1 | -2.45 1.77 0.39 | 0.11 -0.02 -0.02 | 0.01 0.00 | 2.75 2.72", "O5 | -1.30 2.89 -0.93 | 0.00 0.10 -0.01 | 0.01 0.00 | -1.41 -1.40", "O6 | -3.12 0.04 -0.40 | 0.01 -0.01 0.03 | 0.00 0.00 | -1.39 -1.39", "O7 | 0.90 0.05 -3.12 | 0.01 0.01 -0.08 | 0.03 0.00 | -1.35 -1.36", "O8 | 1.47 -2.43 -1.04 | -0.03 0.02 0.01 | 0.01 0.00 | -1.36 -1.37", "O9 | -1.77 0.68 2.06 | -0.04 0.03 0.09 | 0.01 0.00 | -1.39 -1.39", "O10 | 1.34 2.81 -0.97 | 0.01 0.08 0.01 | 0.01 0.00 | -1.38 -1.38", "O11 | -1.09 3.11 -3.49 | 0.01 -0.02 0.01 | 0.00 0.00 | -1.39 -1.40", "O12 | 1.57 2.73 -3.51 | 0.03 0.02 0.01 | 0.00 0.00 | -1.39 -1.39", "Hf2 | 2.93 1.70 -4.77 | -0.02 -0.01 0.01 | 0.00 0.00 | 2.78 2.78"]}, "curves_in_HSE06": {"columns": "x | Q in u½Å | the cell's energy in eV above its own minimum, of C_O–Ga_Hf(0) | of C_O–Ga_Hf(-1). Brackets mark a point that the curve leaves out, as one charge's electrons are changing their state there or before it, and a dash one that wasn't obtained.", "points": ["-1.54 | -4.88 | 2.590 | –", "-0.76 | -2.40 | 0.610 | 2.290", "-0.38 | -1.21 | 0.151 | 1.448", "0.00 | 0.00 | 0.000 | 0.764", "0.25 | 0.79 | 0.061 | 0.431", "0.50 | 1.58 | 0.237 | 0.192", "0.75 | 2.38 | 0.519 | 0.048", "1.00 | 3.17 | 0.902 | 0.000", "1.43 | 4.52 | 1.784 | 0.148", "1.85 | 5.86 | 2.973 | 0.625", "2.24 | 7.11 | 4.412 | 1.439", "2.62 | 8.29 | 6.168 | 2.655"]}, "host_crystal": {"primitive_cell_Å": ["0.0000 5.0511 0.0000", "-0.0077 0.0000 5.0781", "5.2654 0.0000 -0.0080"], "supercell_matrix": [[-2, 1, -1], [1, -2, -1], [-1, -2, 1]], "nearest_image_Å": 12.5, "means_over_directions_in_r²SCAN": {"optical_permittivity": 4.88, "static_permittivity": 23.6, "mean_longitudinal_optical_phonon_meV": 83}, "masses_of_one_band_and_valley_in_HSE06": {"electron": {"density_of_states": 1.8, "harmonic_mean": 1.8}, "hole": {"density_of_states": 2.5, "harmonic_mean": 1.7}}}, "notes_on_the_results": {"notes_with_values_in_HSE06_unless_they_name_another_method": ["In C_O–Ga_Hf(0), C has left its site.", "C_O–Ga_Hf(0) is never the lowest charge (a negative U), by at least 0.02 eV: +1 and -3 are equal at 3.58 eV from the valence band's edge, though their lowest states and its own aren't all on one kind of site.", "This C_O–Ga_Hf(-1) lies 0.32 eV above the lowest that was found at that charge, and so is metastable. The level between the two charges' lowest states is at 3.81 eV from the valence band's edge.", "C_O–Ga_Hf(-1) is never the lowest charge (a negative U), by at least 0.25 eV: +1 and -3 are equal at 3.58 eV from the valence band's edge, though their lowest states and its own aren't all on one kind of site."]}, "run_times": ["HSE06 relaxation and search for lower electronic states in our DFT code, 4 runs (144 atoms): 30 to 41 s each on one H100.", "HSE06 in our DFT code: both charges' relaxations, the points of both curves, and the searches for lower electronic states (144 atoms): 200 s on one H100.", "HSE06 relaxation of the perfect supercell, and band edges in the primitive cell, in our DFT code (144 atoms): 24 s on one H200.", "HSE06 electron–phonon couplings with the band edges in our DFT code (144 atoms): 135 s on one H100.", "DD-r²SCAN in our DFT code: both charges' relaxations, the points of both curves, and the searches for lower electronic states (144 atoms): 254 s on one H100.", "DD-r²SCAN relaxation of the perfect supercell, and band edges in the primitive cell, in our DFT code (144 atoms): 24 s on one H200.", "HISS in our DFT code: both charges' relaxations, the points of both curves, and the searches for lower electronic states (144 atoms): 346 s on one H100.", "HISS relaxation of the perfect supercell, and band edges in the primitive cell, in our DFT code (144 atoms): 34 s on one H200.", "r²SCAN in our DFT code: both charges' relaxations, the points of both curves, and the searches for lower electronic states (144 atoms): 1,339 s on 32 vCPUs (AMD EPYC 9755).", "r²SCAN relaxation of the perfect supercell, and band edges in the primitive cell, in our DFT code (144 atoms): 17 s on 32 vCPUs (AMD EPYC)."]}